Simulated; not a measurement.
{"formula": "GaAlN2", "space_group": "I-42d", "property": "point defect", "of": {"defect": "Si on Ga's site"}, "method": {"name": "HSE06 supercell at one k-point, with the atoms held where r²SCAN left them after a search in PBEsol, and corrected for its size", "program": "VASP 6.6.1, with our DFT code for the band gap and the permittivities, and pydefect 0.10.1 for the correction", "known_error": "Twenty donors' levels were 0.13 eV from measured ones on average, but the eight deeper than 0.1 eV were 0.3 off and the worst 1.2."}, "notes": ["Charges from +1 to −1 were calculated, in a supercell of 80 atoms whose images lie 9.9 Å apart. There, at one mean-value k-point, away from Γ, VASP relaxed eight defect structures with PBEsol, and then, with r²SCAN, the best at each charge that the defect held. A relaxation stops, often at its first step in the second functional, once it is predicted to gain under 4 meV more in the first or 8 meV in the second, and that gain is counted. One that runs out of steps may have up to 50 meV left. The size correction (after Kumagai and Oba) uses a static permittivity of 8.9.", "Only the nearest neighbours are listed, so longer bonds may be left out.", "The remaining notes are on the crystal's structure and ground state.", "The gap in r²SCAN is typically 20 to 30% too narrow, by our tests."], "caution": "Some of these results are doubtful; see the notes after them.", "structure": {"cell": {"a": 4.432, "c": 8.871}, "sites": [["Ga", "4a", 0, 0, 0], ["Al", "4b", 0, 0, 0.5], ["N", "8d", 0.2626, 0.25, 0.125]], "relaxed_in": "r²SCAN", "starting_structure": "a calculated one from the Alexandria database"}, "values": {"host_band_gap_eV": 4.23, "stable_charges": [1, 0], "transition_levels": [{"charges": "+1/0", "above_valence_band_eV": 4.18, "below_conduction_band_eV": 0.05, "kind": "shallow donor"}]}, "ground_state": {"method": "r²SCAN", "program": "our DFT code", "energy_above_hull_meV_per_atom": 14, "magnetic_order": "none"}, "notes_on_the_results": {"notes": ["VASP then ran HSE06 on two of the defect's structures and on the perfect cell, with the atoms held. Those are the states that were stable in r²SCAN or might become so, and the hybrid hasn't tested any other charge. The valence-band top is the perfect cell's highest level, moved by r²SCAN's step from its k-point to the true top, and the gap of 4.2 eV is HSE06's by our DFT code.", "As the Fermi level rises through the gap, the defect's charge goes from +1 to 0. (+1/0) is shallow: no deeper state of its electron was found, and a hydrogen-like model with a calculated band mass of 0.26 free-electron masses binds it by roughly 0.046 eV. No negative state was found to be stable in the gap.", "Counting from the valence-band top, the study from r²SCAN's energies, in the same gap, has (+1/0) shallow, about 0.046 eV from the conduction-band bottom by a hydrogen-like model.", "At a charge of +1, it has 4 N at 1.78 Å, where Ga had 4 N at 1.95 Å.", "In HSE06 some of the charge is in a band at a charge of 0, so that state is left out.", "At a charge of −1 the extra electrons spread widely from each of the search's usual starting structures that settled in PBEsol, whose conduction band lies too low. So three distorted starting structures were relaxed again at a k-point where that band lies 1.01 eV higher. The lowest structure that kept those electrons localised was relaxed in r²SCAN at the usual k-point, and kept them there too.", "These further numbers aren't settled. A state at a charge of 0 isn't counted, since some of the charge is in a band. If it is counted, then by HSE06's own states, at +1 and 0, (+1/0) lies 0.44 eV inside the conduction band. The energy of so spread an electron depends on the cell. At its one k-point, the perfect crystal's lowest empty level lies 0.85 eV above the conduction-band bottom, and the electron gains up to 0.15 eV by exchange with itself.", "A shallow level's depth isn't the hybrid's own, since the model takes its mass and permittivity from the study in r²SCAN. HSE06 often makes so wide a gap too narrow, by a few tenths of an eV or, in the widest, by over 2 eV, so levels may lie further from one edge or both than is given, and one just inside the true gap may be missed.", "The remaining notes are on the crystal's structure and ground state.", "Another structure of this formula, one from the Materials Project in space group P3m1, lies 6 meV per atom below the crystal."]}, "run_times": {"this_property": ["Our DFT code, r²SCAN single point (8 atoms, 5×5×5 k-mesh): 5 s on 4 vCPUs (AMD EPYC).", "Our DFT code, HSE06 single point with band energies (8 atoms, 75 k-points, bands at 1 k-point): 14 s on 16 vCPUs (AMD EPYC).", "Our DFT code, r²SCAN single point with band energies (8 atoms, 245 k-points, bands at 4 k-points): 5 s on 4 vCPUs (AMD EPYC).", "Our DFT code, r²SCAN DFPT Γ-point phonons, permittivity and Born charges with their ground state (8 atoms, 5×5×5 k-mesh, further k-points of its own for the field's response): 22 s on 4 vCPUs (AMD EPYC).", "pydefect, finite-size charge corrections, 12 runs: 2 to 3 s each on 4 vCPUs, summing to 26 s.", "Its runs, timed or not, include those on the perfect crystal, and the semilocal search for the defect's structures."]}}